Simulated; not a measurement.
{"formula": "BaAl2Si2O8", "space_group": "P-3", "property": "lattice thermal conductivity", "of": {"temperature_K": 300}, "method": {"name": "harmonic phonons by finite displacements in r²SCAN", "program": "Our DFT code for the forces and phonopy 4.13 for the interpolation, with our own scripts for the force constants and sums", "known_error": "In our tests of r²SCAN, 11 of 136 crystals with a measured structure had an imaginary mode, and in 7 crystals whose lowest mode was at 20i to 73i cm⁻¹, VASP's lay within 9 cm⁻¹ of it."}, "notes": ["The remaining notes are on the crystal's structure and ground state.", "The gap in r²SCAN is typically 20 to 30% too narrow, by our tests."], "caution": "Some of these results are doubtful; see the notes after them.", "structure": {"cell": {"a": 5.297, "c": 7.826}, "sites": [["Ba", "1a", 0, 0, 0], ["Al", "2d", "1/3", "2/3", 0.2953], ["Si", "2d", "1/3", "2/3", 0.7157], ["O", "2d", "1/3", "2/3", 0.5129], ["O", "6g", 0.0112, 0.4381, 0.7923]], "relaxed_in": "r²SCAN", "starting_structure": "a calculated one from the Materials Project"}, "values": {"conductivity_W_per_m_K": null}, "ground_state": {"method": "r²SCAN", "program": "our DFT code", "energy_above_hull_meV_per_atom": 0, "magnetic_order": "none"}, "notes_on_the_results": {"notes": ["No conductivity was calculated, since the Boltzmann equation needs every phonon to be real.", "There are imaginary modes at 1 of the 4 wavevectors that were calculated. The lowest calculated mode is 19i cm⁻¹ at L. It has 45% of its kinetic energy on Ba and 37% on O, and moves the atoms mostly perpendicular to c. O moves furthest. So the crystal would probably distort at 0 K, unless zero-point motion prevents it. Heat can make such a structure stable, which harmonic phonons can't show."]}, "run_times": {"this_property": ["Our DFT code, r²SCAN single point, 15 runs (13 atoms, 72 k-points): 8 to 18 s each on 4 vCPUs (AMD EPYC), summing to 3.4 min.", "Our DFT code, r²SCAN single point, 49 runs (26 atoms, 36 k-points): 7 to 14 s each on 16 vCPUs (AMD EPYC), summing to 8.1 min.", "Our DFT code, r²SCAN DFPT permittivity and Born charges with their ground state (13 atoms, 48 k-points, further k-points of its own for the field's response): 9 s on 16 vCPUs (AMD EPYC).", "phonopy, phonon spectrum and thermal properties from given force constants (13 atoms): 6 s on 4 vCPUs (AMD EPYC).", "phonopy, phonon density of states from given force constants (13 atoms): 3 s on 4 vCPUs (AMD EPYC).", "Together these used 2.4 vCPU-hours."]}}